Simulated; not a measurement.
{"formula": "Mo3.75Ta1.25Si3", "space_group": "I4/mcm", "property": "random alloy", "of": {"alloy": "(Mo1-xTax)5Si3", "x": 0.25}, "method": {"name": "r²SCAN on a special quasirandom cell of 64 atoms, at 0 K and without the entropy of mixing", "program": "The DFT code, and icet 4.0 for the arrangement", "known_error": "We have no test on such alloys, and in our tests on eight alloys of two metals, the mixing energy missed the measured or fitted one by 17 meV per atom on average, and by 48 in Cu–Au."}, "notes": ["Neither end member was found to have moments, and the cell was calculated without spin.", "Ta is spread evenly over 2 kinds of site, though real atoms may prefer one.", "The formation energy is relative to bcc Ta, bcc Mo and diamond Si."], "values": {"mixing_energy_meV_per_atom": -9.0, "interaction_parameter_eV_per_shared_site": -0.077, "formation_energy_eV_per_atom": -0.462, "density_g_per_cm3": 9.53, "volume_Å3_per_atom": 14.6, "volume_above_vegards_law_percent": 0.0}, "structure": {"cell": {"a": 9.708, "c": 4.957}, "sites": [[{"Mo": 0.75, "Ta": 0.25}, "4b", 0, 0.5, 0.25], [{"Mo": 0.75, "Ta": 0.25}, "16k", 0.0763, 0.223, 0], ["Si", "4a", 0, 0, 0.25], ["Si", "8h", 0.1669, 0.6669, 0]], "relaxed_in": "r²SCAN", "starting_structure": "one between the relaxed Mo5Si3 and Ta5Si3, both begun in the structure of Mo5Si3, which is a measured one from the Crystallography Open Database"}, "ground_state": {"method": "r²SCAN", "program": "dft", "energy_above_hull_meV_per_atom": 21}, "notes_on_the_results": {"notes": ["Among measured and predicted phases the hull is of TaMoSi (P-62m), Mo5Si3 (I4/mcm) and MoSi2 (I4/mmm), and lies 30 meV per atom below the end members in this structure, from which the mixing energy is taken.", "The mixing energy takes the end members on the cell's own k-points, and would be −8.9 meV per atom with them on their usual meshes. In our tests on small cells of metals, the k-points left errors of up to 4 meV per atom in the mixing energy.", "The structure is the supercell's average, in Mo5Si3's symmetry, and the atoms lie up to 0.07 Å from its sites. A learned potential took the relaxation's first steps, and DFT finished it."]}, "run_times": {"this_property": ["The learned potential PET-MAD, first guess at the structure, which DFT may not use, 2 runs (16 atoms): 11 to 13 s each on 4 vCPUs.", "r²SCAN single point, 8 runs: from 7 s (16 atoms, 160 k-points, light settings) to 32 s (32 atoms, 80 k-points, spin-polarised, light settings) on 4 vCPUs, summing to 2.6 min.", "r²SCAN single point, 3 runs (spin-polarised, light settings): from 5 s (16 atoms, 160 k-points) to 11 s (32 atoms, 80 k-points) on 16 vCPUs (AMD EPYC), summing to 24 s.", "r²SCAN relaxation, 2 runs (16 atoms): 15 s (160 k-points, 5 steps) and 19 s (375 k-points, 4 steps) on 4 vCPUs (AMD EPYC 9R45).", "r²SCAN single point with band energies (16 atoms, 192 k-points, bands at 129 k-points): 23 s on 4 vCPUs (AMD EPYC 9R45).", "r²SCAN single point, 5 runs (16 atoms): from 10 s (160 k-points, light settings) to 29 s (160 k-points, spin-polarised, light settings) on 4 vCPUs (Intel Xeon), summing to 91 s.", "r²SCAN single point, 3 runs: from 37 s (16 atoms, 480 k-points) to 5.5 min (64 atoms, 120 k-points) on 16 vCPUs (Intel Xeon), summing to 6.9 min.", "r²SCAN relaxation, 2 runs: 7 s (16 atoms, 160 k-points, 4 steps) and 3.6 min (64 atoms, 48 k-points, 5 steps) on 16 vCPUs (Intel Xeon).", "r²SCAN single point with band energies (16 atoms, 180 k-points, bands at 129 k-points): 18 s on 16 vCPUs (Intel Xeon).", "The learned potential PET-MAD, relaxations of the shaken end members, with the choice of their supercell (64 atoms): 48 s on 4 vCPUs (AMD EPYC).", "icet and the learned potential PET-MAD, search for a special quasirandom structure, and its relaxation to start DFT from (64 atoms): 40 s on 4 vCPUs (AMD EPYC).", "Together these used 3.5 vCPU-hours.", "Its runs, timed or not, include those on its pure end members."]}}